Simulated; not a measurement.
{"formula": "GdMoB4", "space_group": "Pbam", "property": "Mössbauer parameters", "of": {"nucleus": "155Gd"}, "method": {"name": "r²SCAN", "program": "dft", "known_error": "In our tests its isomer shifts missed 17 measured ones by 0.02 mm/s on average, of a range of 0.7."}, "notes": ["The parameters are for atoms at rest. Velocities are for the γ ray of 86.5 keV. The coupling is eQVzz, for the ground level's tabulated quadrupole moment Q of +1270 mb (Stone, IAEA, INDC(NDS)-0833, 2021).", "The isomer shift is against a source in SmPd₃, from the density at the nucleus by a straight line that is fitted to the measured shifts of 17 sites. Thirteen of those sites are in closely related silicides, and none is in an oxide. In our tests on three metals, Vzz was 0.4 to 1.6 times the measured one.", "Spin–orbit coupling is left out, which can move the gradients at and beside Gd. In our tests it moved some heavy elements' by next to nothing, and Bi's in Bi₂Se₃ by over half.", "The gradients are those of the magnetic state, whose order, uneven filling of the orbitals or slight distortion can give a site a gradient or an asymmetry that the structure's symmetry forbids.", "The remaining notes are on the crystal's structure and ground state.", "In an intermetallic compound, boride, carbide or silicide of a transition metal, the gap in r²SCAN can be too wide as well as too narrow.", "r²SCAN can choose the wrong magnetic order, or give one to a crystal that really has none."], "caution": "The crystal's structure or ground state is in some doubt; see the notes after the results.", "values": {"sites": {"Gd": {"isomer_shift_mm_per_s": 0.52, "quadrupole_coupling_mm_per_s": -3.39, "Vzz_1e21_V_per_m2": -7.7, "asymmetry": 0.53, "Vzz_axis": "at 43° to its shortest bond (to B)"}}}, "structure": {"cell": {"a": 6.044, "b": 11.686, "c": 3.645}, "sites": [["Gd", "4g", 0.1265, 0.1498, 0], ["Mo", "4g", 0.1278, 0.4172, 0], ["B", "4h", 0.0245, 0.6926, 0.5], ["B", "4h", 0.1135, 0.547, 0.5], ["B", "4h", 0.1348, 0.968, 0.5], ["B", "4h", 0.2155, 0.8145, 0.5]], "relaxed_in": "r²SCAN", "starting_structure": "a calculated one from the Materials Project"}, "ground_state": {"method": "r²SCAN", "program": "dft", "energy_above_hull_meV_per_atom": 0, "magnetic_order": "ferromagnetic", "kind_of_order_is_decided_in_this_method": false}, "notes_on_the_results": {"notes": ["No hyperfine field is given, since in our tests at Eu and Gd its contact part was 3 to 8 times the whole measured field.", "The remaining notes are on the crystal's structure and ground state.", "The magnetic order is undecided, since the lowest states are too close to rank with confidence.", "The gap depends on the order: in r²SCAN and on the same k-points, another state, with opposed spins and no net moment, has a gap that is 0.17 eV wider."]}, "run_times": {"this_property": ["r²SCAN single point with electric field gradients (24 atoms, 162 k-points, spin-polarised): 33 s on 16 vCPUs (AMD EPYC)."]}}